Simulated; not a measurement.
{"formula": "NbRh3", "space_group": "Pm-3m", "property": "vacancy", "of": {"defect": "Rh vacancy", "charge": 0}, "method": {"name": "r²SCAN supercell, relaxed in a fixed cell", "program": "dft", "known_error": "In 25 pure metals the vacancy's energy was 0.3 eV from the measured one on average and up to 1.1 eV off; no alloy or metallic compound was checked, and of magnetic compounds only two oxides, whose O vacancies were 0.3 and 0.9 eV too high."}, "notes": ["It is in a supercell of 48 atoms that repeats every 9.5 Å.", "In the compound the chemical potential of Rh is at most its element's, and wherever it is lower, the vacancy costs less by as much.", "The remaining notes are on the crystal's structure and ground state.", "A real form can lie above another if it is made at high pressure or temperature. DFT can also misrank two forms, as r²SCAN puts rutile above anatase, and hcp Co above bcc."], "caution": "The crystal's structure or ground state is in some doubt; see the notes after the results.", "values": {"formation_energy_with_its_atom_put_in_its_element_eV": 2.81, "the_same_with_no_atom_moved_eV": 2.91, "element_as": "fcc Rh (space group Fm-3m)", "change_of_net_moment_muB": 0.0}, "structure": {"cell": {"a": 3.866}, "sites": [["Nb", "1a", 0, 0, 0], ["Rh", "3c", 0, 0.5, 0.5]], "relaxed_in": "r²SCAN", "starting_structure": "a measured one from the Crystallography Open Database"}, "ground_state": {"method": "r²SCAN", "program": "dft", "energy_above_hull_meV_per_atom": 7, "magnetic_order": "none"}, "notes_on_the_results": {"notes": ["Relaxing moves the nearest atoms: 4 Nb by 0.07 Å inwards on average; 8 Rh by 0.01 Å inwards on average.", "A learned potential (PET-OMat) gave DFT its first guess, and found no other low minimum by pushing the atoms around this vacancy.", "The remaining notes are on the crystal's structure and ground state.", "The crystal lies 7 meV per atom above another structure of this formula, one from the Materials Project in space group P6_3/mmc."]}, "run_times": {"this_property": ["The learned potential PET-OMat, relaxations of a supercell with a vacancy (47 atoms, 1 defect position): 17 s on 16 vCPUs (Intel Xeon).", "r²SCAN relaxation in a fixed cell, 2 runs (3×3×3 k-mesh, 4 steps): 28 s (48 atoms) and 52 s (47 atoms) on 16 vCPUs (AMD EPYC).", "r²SCAN single point, 4 runs (47 atoms): from 26 s (3×3×3 k-mesh) to 1.9 min (6×6×6 k-mesh) on 16 vCPUs (AMD EPYC), summing to 4.3 min.", "r²SCAN single point, 2 runs (4 atoms): 6 s (324 k-points) and 20 s (2,592 k-points) on 4 vCPUs (AMD EPYC).", "Together these used 96 vCPU-minutes.", "Its runs, timed or not, include those on the perfect crystal, but not any shared ones behind its element's energy."]}}